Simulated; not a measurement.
{"formula": "Rb2MoSe2S", "space_group": "C2/m", "property": "magnetic ground state among collinear orders", "method": {"name": "r²SCAN+rVV10", "program": "dft", "known_error": "On insulators without a U in our tests, it told rightly whether a magnet has a net moment or is an antiferromagnet in 124 of 135, missed measured ordered moments by 0.4 μB on average, and gave an order to 9 of 22 that really have none. Its competing phases and elements may have used any of our builds. Put on one zero, their energies agreed within 0.13 meV per atom in nine of ten, but about one magnetic run in fifty ended in another state."}, "notes": ["The moments are spins alone, and a site's is that within a sphere whose radius is about 0.4 of its atom's shortest bond.", "Without a U, the gap in r²SCAN+rVV10 of a compound with moments on an open d shell can be several times too narrow."], "caution": "Some of these results are doubtful; see the notes after them.", "structure": {"cell": {"a": 13.795, "b": 7.067, "c": 9.941, "beta": 125.58}, "sites": [["Rb", "4i", 0.0841, 0, 0.356], ["Rb", "4i", 0.2936, 0, 0.1812], ["Mo", "4i", 0.3954, 0, 0.837], ["Se", "4i", 0.1996, 0, 0.7703], ["Se", "4i", 0.3926, 0, 0.5966], ["S", "4g", 0, 0.2427, 0]], "relaxed_in": "r²SCAN+rVV10", "starting_structure": "a calculated one from the Open Quantum Materials Database"}, "values": {"magnetic_order": "antiferromagnetic", "kind_of_order_is_decided_in_this_method": true, "net_moment_μB_per_formula_unit": 0.0, "site_moments_μB": {"Mo": [0.59, -0.59]}, "list_of_orders": [{"order": "the ground state's order (spins opposed in all of the Mo–Mo pairs at 2.79 Å, all at 6.48 Å and all at 7.42 Å)", "energy_meV_per_magnetic_atom": -77}, {"order": "spins opposed in all of the Mo–Mo pairs at 2.79 Å, all at 6.48 Å and none at 7.42 Å", "energy_meV_per_magnetic_atom": -77}, {"order": "spins opposed in all of the Mo–Mo pairs at 2.79 Å, half at 6.48 Å and half at 7.42 Å", "energy_meV_per_magnetic_atom": -76}, {"order": "spins opposed in all of the Mo–Mo pairs at 2.79 Å, none at 6.48 Å and none at 7.42 Å", "energy_meV_per_magnetic_atom": -76}, {"order": "parallel spins", "energy_meV_per_magnetic_atom": 0}]}, "ground_state": {"method": "r²SCAN+rVV10", "program": "dft", "energy_above_hull_meV_per_atom": 31}, "notes_on_the_results": {"notes": ["By their coarse meshes of k-points, the list's energies can be several meV off.", "Spins are opposed in all of the Mo–Mo pairs at 2.82 Å. The spins form alternating (001) layers, 2.6 to 5.4 Å apart.", "This is the lowest state found from 11 collinear starts. The list's distances and energies, per Mo, are from rougher runs with fewer k-points, on the structure relaxed from parallel spins. With the two compared states relaxed and with the full k-points, this state lies 86 meV per Mo below parallel spins. The list leaves out further states, from −76 up. In the list, the state at 0 is a metal."]}}